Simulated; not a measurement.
{"formula": "Ca3Ag4Zn4", "space_group": "C2/m", "property": "Bader charges", "method": {"name": "r²SCAN, with Bader's analysis of the density", "program": "our DFT code", "known_error": "In our tests on over 100 crystals, our DFT code's and VASP's mean charges of an element differed by 0.01 e in the median, and by about 0.3 e at most, in perchlorates, where our DFT code's match a calculation with all the electrons."}, "notes": ["Sites are numbered by element in the order of the structure's list, and are given only where an element's atoms differ by 0.05 e or more.", "A Bader charge is not an oxidation state: in a salt it's usually smaller, and in an alloy it also counts how the atoms share the space.", "Our own script averages the atoms' charges, and gives any maximum of the density on a bond between two like atoms of a non-metal or metalloid to those atoms.", "Electrons between the atoms, as in an electride, count as an atom's unless the density has a maximum there.", "The remaining notes are on the crystal's structure and ground state.", "The crystal's structure is within 0.1 Å of space group Immm."], "values": {"mean_charges_e": {"Ca": 1.41, "Ag": -0.88, "Zn": -0.18}, "charges_of_unlike_sites_e": {"Zn1": 0.02, "Zn2": -0.38}, "mean_basin_volumes_Å3": {"Ca": 14.9, "Ag": 27.6, "Zn": 20.7}}, "structure": {"cell": {"a": 27.824, "b": 3.897, "c": 4.437, "beta": 98.93}, "sites": [["Ca", "2a", 0, 0, 0], ["Ca", "4i", 0.1466, 0, 0.6427], ["Ag", "4i", 0.309, 0, 0.8145], ["Ag", "4i", 0.4498, 0, 0.4518], ["Zn", "4i", 0.2547, 0, 0.2605], ["Zn", "4i", 0.4029, 0, 0.9063]], "relaxed_in": "r²SCAN", "starting_structure": "a calculated one from the Alexandria database"}, "ground_state": {"method": "r²SCAN", "program": "our DFT code", "energy_above_hull_meV_per_atom": 47, "magnetic_order": "none"}, "run_times": {"this_property": ["Our DFT code, r²SCAN single point with Bader charges (11 atoms, 392 k-points): 22 s on 16 vCPUs (AMD EPYC)."]}}